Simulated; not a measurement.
{"formula": "Ni7B3", "space_group": "P6_3mc", "property": "surface energy and work function", "of": {"face": "(0 0 0 1)", "terminations": ["Ni (out of 4 Ni), with 3 B at 0.98 Å beneath it as cut", "3 Ni (out of 4 Ni), with 3 Ni at 0.84 Å beneath it as cut"]}, "method": {"name": "r²SCAN on a slab", "program": "dft", "known_error": "In our r²SCAN tests, work functions were 0.2 eV too low on average and up to 0.7 (37 faces of 16 crystals), and five elements' mean surface energies within 21% of measurement; compounds' are untested."}, "notes": ["The slab has no spin, so any moment that Ni would take up at the face is left out.", "The surface stress is rough: in our test on one face of a metal, it went from 0.8 to 1.9 N/m with the mesh and the thickness.", "The cut shares one plane's atoms unevenly between the two sides, and a face that ends in a whole plane can have very different values.", "The cut breaks 65.2 Ni–Ni (2.40 to 2.65 Å) and 21.7 Ni–B (1.98 to 2.44 Å) bonds per nm², for the two new faces together.", "The slab's two sides differ, so its energy and stress are their means, and any pair of numbers is in the order of the terminations.", "The slab is bare and stoichiometric. A learned potential (PET-OMat) chose its cut and starting positions, from which r²SCAN relaxed it, with its middle held. A reconstruction may have been missed, and no other thickness was tried."], "structure": {"cell": {"a": 6.914, "c": 4.32}, "sites": [["Ni", "2b", "1/3", "2/3", 0], ["Ni", "6c", 0.1238, 0.8762, 0.1956], ["Ni", "6c", 0.4561, 0.5439, 0.502], ["B", "6c", 0.189, 0.811, 0.7739]], "relaxed_in": "r²SCAN", "starting_structure": "a calculated one from the Open Quantum Materials Database", "slab": {"atoms": 60, "thickness_A": 13.0, "surface_cell": {"a": 6.91, "b": 6.91, "gamma": 120.0}}}, "values": {"mean_surface_energy_J_per_m2": 2.49, "work_function_eV": [4.67, 4.44], "mean_tensile_surface_stress_averaged_over_directions_N_per_m": 0.3, "outer_atoms_move_out_from_slab_middle_A": [{"Ni": -0.31}, {"Ni": -0.04}]}, "ground_state": {"method": "r²SCAN", "program": "dft", "energy_above_hull_meV_per_atom": 15, "magnetic_order": "none"}, "notes_on_the_results": {"notes": ["Another cut of this face gives 2.48 J/m², as the mean of its two sides."]}, "run_times": {"this_property": ["The learned potential PET-OMat, first guess at the structure, which DFT may not use (20 atoms): 9 s on 4 vCPUs (AMD EPYC).", "The learned potential PET-OMat, screening and relaxations of candidate slabs, 4 runs: from 35 s (at most 112 atoms, 1 face) to 1.8 min (at most 112 atoms, 7 faces) on 16 vCPUs (AMD EPYC), summing to 4.8 min.", "r²SCAN relaxation in a fixed cell, 2 runs (cell with vacuum, 5 steps): 1.9 min (40 atoms, 54 k-points) and 4.7 min (60 atoms, 36 k-points) on 4 vCPUs.", "r²SCAN relaxation in a fixed cell, 3 runs (60 atoms, 36 k-points, cell with vacuum): from 52 s (6 steps) to 2.6 min (5 steps) on 16 vCPUs, summing to 4.8 min.", "r²SCAN single point, 6 runs: from 86 s (20 atoms, 1,024 k-points) to 4.2 min (60 atoms, 64 k-points, cell with vacuum) on 4 vCPUs, summing to 20 min.", "r²SCAN single point, 2 runs (60 atoms, 64 k-points, cell with vacuum): 65 s to 2.4 min each on 16 vCPUs (Intel Xeon).", "Together these used 5.3 vCPU-hours.", "These runs were for 5 cuts of its faces together."]}}